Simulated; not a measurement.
{"formula": "NaCdSbS3", "space_group": "C2/c", "property": "infrared spectrum", "method": {"name": "r²SCAN, from the harmonic vibrations at Γ and the Born charges", "program": "dft", "known_error": "In our tests of r²SCAN on 200 measured infrared and Raman lines of 41 crystals, half of the frequencies were within 1.6% and nine in ten within 7%, soft ones worst, but no intensity was compared with a measurement."}, "notes": ["By symmetry, the optical modes are 17Ag + 19Bg, seen in Raman spectra alone; and 16Au + 17Bu, seen in infrared spectra alone.", "Only a few kinds of bond are examined in naming a mode's motion, so it may also stretch others.", "The lines are at their harmonic, transverse frequencies. Stability away from Γ wasn't calculated. Intensities are areas, averaged over directions and for a mole of the formula as it's written. A relative one has the largest as 100, and is null where symmetry forbids the line. Brackets give the direction of the field that is absorbed. Only the main shares of the kinetic energy are given.", "The values leave out spin–orbit coupling.", "The remaining notes are on the crystal's structure and ground state.", "The gap in r²SCAN is typically 20 to 30% too narrow, by our tests."], "values": {"infrared_active_lines": 33, "strongest_line_cm-1": 284, "its_intensity_km_per_mol": 383, "total_intensity_km_per_mol": 2192, "highest_polar_longitudinal_frequency_cm-1": 342, "lines": [{"frequency_cm-1": 24, "symmetry": "Ag", "relative_intensity": null, "raman_active": true, "kinetic_energy": "Cd 47%, Sb 26%, S 24%"}, {"frequency_cm-1": 27, "symmetry": "Bg", "relative_intensity": null, "raman_active": true, "kinetic_energy": "Cd 46%, Sb 29%, S 23%"}, {"frequency_cm-1": 49, "symmetry": "Au (∥ b)", "relative_intensity": 0, "raman_active": false, "kinetic_energy": "Sb 42%, Cd 41%"}, {"frequency_cm-1": 51, "symmetry": "Ag", "relative_intensity": null, "raman_active": true, "kinetic_energy": "Cd 56%, Sb 33%"}, {"frequency_cm-1": 51, "symmetry": "Bg", "relative_intensity": null, "raman_active": true, "kinetic_energy": "Sb 45%, Cd 29%, S 23%"}, {"frequency_cm-1": 53, "symmetry": "Bu (⊥ b)", "relative_intensity": 0, "raman_active": false, "kinetic_energy": "Sb 52%, S 24%, Cd 15%"}, {"frequency_cm-1": 58, "symmetry": "Bu (⊥ b)", "relative_intensity": 4, "raman_active": false, "kinetic_energy": "Cd 63%, Sb 19%"}, {"frequency_cm-1": 60, "symmetry": "Bg", "relative_intensity": null, "raman_active": true, "kinetic_energy": "Cd 54%, Sb 28%, S 15%"}, {"frequency_cm-1": 61, "symmetry": "Au (∥ b)", "relative_intensity": 6, "raman_active": false, "kinetic_energy": "Cd 52%, Sb 25%, S 16%"}, {"frequency_cm-1": 63, "symmetry": "Bg", "relative_intensity": null, "raman_active": true, "kinetic_energy": "Cd 47%, Sb 34%, S 17%"}, {"frequency_cm-1": 64, "symmetry": "Au (∥ b)", "relative_intensity": 0, "raman_active": false, "kinetic_energy": "Cd 46%, S 20%, Sb 19%"}, {"frequency_cm-1": 68, "symmetry": "Ag", "relative_intensity": null, "raman_active": true, "kinetic_energy": "Cd 40%, Sb 27%, S 20%"}, {"frequency_cm-1": 72, "symmetry": "Ag", "relative_intensity": null, "raman_active": true, "kinetic_energy": "Cd 41%, Sb 36%, S 16%"}, {"frequency_cm-1": 73, "symmetry": "Bu (⊥ b)", "relative_intensity": 2, "raman_active": false, "kinetic_energy": "Cd 75%"}, {"frequency_cm-1": 78, "symmetry": "Bg", "relative_intensity": null, "raman_active": true, "kinetic_energy": "Cd 58%, S 20%"}, {"frequency_cm-1": 78, "symmetry": "Bu (⊥ b)", "relative_intensity": 5, "raman_active": false, "kinetic_energy": "Cd 71%, S 20%"}, {"frequency_cm-1": 80, "symmetry": "Au (∥ b)", "relative_intensity": 5, "raman_active": false, "kinetic_energy": "Sb 62%, S 18%"}, {"frequency_cm-1": 81, "symmetry": "Ag", "relative_intensity": null, "raman_active": true, "kinetic_energy": "Sb 71%, S 20%"}, {"frequency_cm-1": 82, "symmetry": "Bg", "relative_intensity": null, "raman_active": true, "kinetic_energy": "Cd 52%, S 21%, Sb 16%"}, {"frequency_cm-1": 99, "symmetry": "Au (∥ b)", "relative_intensity": 0, "raman_active": false, "kinetic_energy": "S 38%, Na 28%, Sb 22%"}, {"frequency_cm-1": 101, "symmetry": "Ag", "relative_intensity": null, "raman_active": true, "kinetic_energy": "Na 41%, S 35%, Sb 16%"}, {"frequency_cm-1": 101, "symmetry": "Bg", "relative_intensity": null, "raman_active": true, "kinetic_energy": "Na 29%, Cd 25%, S 25%"}, {"frequency_cm-1": 102, "symmetry": "Bu (⊥ b)", "relative_intensity": 2, "raman_active": false, "kinetic_energy": "Na 37%, S 36%, Sb 23%"}, {"frequency_cm-1": 108, "symmetry": "Bg", "relative_intensity": null, "raman_active": true, "kinetic_energy": "Sb 31%, Cd 29%, S 21%"}, {"frequency_cm-1": 113, "symmetry": "Bu (⊥ b)", "relative_intensity": 4, "raman_active": false, "kinetic_energy": "Na 59%, Sb 23%"}, {"frequency_cm-1": 115, "symmetry": "Bu (⊥ b)", "relative_intensity": 6, "raman_active": false, "kinetic_energy": "Sb 35%, Cd 31%, Na 17%"}, {"frequency_cm-1": 116, "symmetry": "Au (∥ b)", "relative_intensity": 7, "raman_active": false, "kinetic_energy": "Na 75%"}, {"frequency_cm-1": 123, "symmetry": "Ag", "relative_intensity": null, "raman_active": true, "kinetic_energy": "Na 64%, S 21%"}, {"frequency_cm-1": 124, "symmetry": "Bg", "relative_intensity": null, "raman_active": true, "kinetic_energy": "Na 51%, S 31%, Sb 15%"}, {"frequency_cm-1": 125, "symmetry": "Au (∥ b)", "relative_intensity": 3, "raman_active": false, "kinetic_energy": "Na 71%"}, {"frequency_cm-1": 128, "symmetry": "Bu (⊥ b)", "relative_intensity": 20, "raman_active": false, "kinetic_energy": "Na 68%"}, {"frequency_cm-1": 130, "symmetry": "Ag", "relative_intensity": null, "raman_active": true, "kinetic_energy": "Na 83%"}, {"frequency_cm-1": 131, "symmetry": "Bg", "relative_intensity": null, "raman_active": true, "kinetic_energy": "Na 91%"}, {"frequency_cm-1": 161, "symmetry": "Ag", "relative_intensity": null, "raman_active": true, "kinetic_energy": "S 81%", "motion": "stretches Cd–S"}, {"frequency_cm-1": 165, "symmetry": "Au (∥ b)", "relative_intensity": 38, "raman_active": false, "kinetic_energy": "S 77%", "motion": "stretches Cd–S"}, {"frequency_cm-1": 169, "symmetry": "Au (∥ b)", "relative_intensity": 11, "raman_active": false, "kinetic_energy": "S 53%, Na 44%"}, {"frequency_cm-1": 171, "symmetry": "Bu (⊥ b)", "relative_intensity": 42, "raman_active": false, "kinetic_energy": "S 53%, Na 46%"}, {"frequency_cm-1": 171, "symmetry": "Ag", "relative_intensity": null, "raman_active": true, "kinetic_energy": "Na 51%, S 48%"}, {"frequency_cm-1": 173, "symmetry": "Bg", "relative_intensity": null, "raman_active": true, "kinetic_energy": "S 54%, Na 44%"}, {"frequency_cm-1": 181, "symmetry": "Bu (⊥ b)", "relative_intensity": 33, "raman_active": false, "kinetic_energy": "S 80%", "motion": "stretches Cd–S"}, {"frequency_cm-1": 182, "symmetry": "Bg", "relative_intensity": null, "raman_active": true, "kinetic_energy": "S 83%", "motion": "stretches Cd–S"}, {"frequency_cm-1": 186, "symmetry": "Bg", "relative_intensity": null, "raman_active": true, "kinetic_energy": "S 73%, Na 20%"}, {"frequency_cm-1": 186, "symmetry": "Bu (⊥ b)", "relative_intensity": 10, "raman_active": false, "kinetic_energy": "S 77%, Na 17%"}, {"frequency_cm-1": 194, "symmetry": "Au (∥ b)", "relative_intensity": 18, "raman_active": false, "kinetic_energy": "S 74%, Na 22%"}, {"frequency_cm-1": 194, "symmetry": "Ag", "relative_intensity": null, "raman_active": true, "kinetic_energy": "S 74%, Na 23%"}, {"frequency_cm-1": 199, "symmetry": "Bu (⊥ b)", "relative_intensity": 25, "raman_active": false, "kinetic_energy": "S 76%", "motion": "stretches Cd–S"}, {"frequency_cm-1": 200, "symmetry": "Bg", "relative_intensity": null, "raman_active": true, "kinetic_energy": "S 76%"}, {"frequency_cm-1": 204, "symmetry": "Au (∥ b)", "relative_intensity": 1, "raman_active": false, "kinetic_energy": "S 96%", "motion": "stretches Cd–S"}, {"frequency_cm-1": 207, "symmetry": "Ag", "relative_intensity": null, "raman_active": true, "kinetic_energy": "S 94%", "motion": "stretches Cd–S"}, {"frequency_cm-1": 224, "symmetry": "Au (∥ b)", "relative_intensity": 1, "raman_active": false, "kinetic_energy": "S 93%", "motion": "stretches Cd–S"}, {"frequency_cm-1": 224, "symmetry": "Ag", "relative_intensity": null, "raman_active": true, "kinetic_energy": "S 96%", "motion": "stretches Cd–S"}, {"frequency_cm-1": 230, "symmetry": "Ag", "relative_intensity": null, "raman_active": true, "kinetic_energy": "S 97%", "motion": "stretches Cd–S"}, {"frequency_cm-1": 235, "symmetry": "Bu (⊥ b)", "relative_intensity": 77, "raman_active": false, "kinetic_energy": "S 79%, Cd 15%", "motion": "stretches Cd–S"}, {"frequency_cm-1": 238, "symmetry": "Bu (⊥ b)", "relative_intensity": 39, "raman_active": false, "kinetic_energy": "S 77%, Cd 21%", "motion": "stretches Cd–S"}, {"frequency_cm-1": 241, "symmetry": "Bg", "relative_intensity": null, "raman_active": true, "kinetic_energy": "S 80%, Cd 19%", "motion": "stretches Cd–S"}, {"frequency_cm-1": 242, "symmetry": "Au (∥ b)", "relative_intensity": 19, "raman_active": false, "kinetic_energy": "S 95%", "motion": "stretches Cd–S"}, {"frequency_cm-1": 268, "symmetry": "Bg", "relative_intensity": null, "raman_active": true, "kinetic_energy": "S 84%, Cd 15%", "motion": "stretches Cd–S"}, {"frequency_cm-1": 284, "symmetry": "Bu (⊥ b)", "relative_intensity": 100, "raman_active": false, "kinetic_energy": "S 83%, Sb 17%", "motion": "stretches Sb–S"}, {"frequency_cm-1": 285, "symmetry": "Au (∥ b)", "relative_intensity": 1, "raman_active": false, "kinetic_energy": "S 83%, Sb 17%", "motion": "stretches Sb–S"}, {"frequency_cm-1": 286, "symmetry": "Ag", "relative_intensity": null, "raman_active": true, "kinetic_energy": "S 83%, Sb 17%", "motion": "stretches Sb–S"}, {"frequency_cm-1": 286, "symmetry": "Bg", "relative_intensity": null, "raman_active": true, "kinetic_energy": "S 82%, Sb 17%", "motion": "stretches Sb–S"}, {"frequency_cm-1": 294, "symmetry": "Ag", "relative_intensity": null, "raman_active": true, "kinetic_energy": "S 85%", "motion": "stretches Sb–S"}, {"frequency_cm-1": 294, "symmetry": "Au (∥ b)", "relative_intensity": 51, "raman_active": false, "kinetic_energy": "S 84%, Sb 16%", "motion": "stretches Sb–S"}, {"frequency_cm-1": 302, "symmetry": "Bu (⊥ b)", "relative_intensity": 9, "raman_active": false, "kinetic_energy": "S 86%", "motion": "stretches Sb–S"}, {"frequency_cm-1": 306, "symmetry": "Bg", "relative_intensity": null, "raman_active": true, "kinetic_energy": "S 85%", "motion": "stretches Sb–S"}, {"frequency_cm-1": 320, "symmetry": "Bu (⊥ b)", "relative_intensity": 28, "raman_active": false, "kinetic_energy": "S 89%", "motion": "stretches Sb–S"}, {"frequency_cm-1": 326, "symmetry": "Ag", "relative_intensity": null, "raman_active": true, "kinetic_energy": "S 86%", "motion": "stretches Sb–S"}, {"frequency_cm-1": 330, "symmetry": "Au (∥ b)", "relative_intensity": 6, "raman_active": false, "kinetic_energy": "S 84%, Sb 16%", "motion": "stretches Sb–S"}, {"frequency_cm-1": 337, "symmetry": "Bg", "relative_intensity": null, "raman_active": true, "kinetic_energy": "S 84%", "motion": "stretches Sb–S"}]}, "structure": {"cell": {"a": 8.21, "b": 8.263, "c": 17.132, "beta": 103.1}, "sites": [["Na", "8f", 0.1621, 0.1498, 0.0792], ["Cd", "4e", 0, 0.3789, 0.25], ["Cd", "4e", 0, 0.8721, 0.25], ["Sb", "8f", 0.1791, 0.3761, 0.5949], ["S", "8f", 0.0492, 0.4354, 0.4009], ["S", "8f", 0.0974, 0.0743, 0.9032], ["S", "8f", 0.2493, 0.3317, 0.742]], "relaxed_in": "r²SCAN", "starting_structure": "a calculated one from the Materials Project"}, "ground_state": {"method": "r²SCAN", "program": "dft", "energy_above_hull_meV_per_atom": 10, "magnetic_order": "none"}, "notes_on_the_results": {"notes": ["The Born charges, as means over directions and each element's atoms, are 1.25 for Na, 2.51 for Cd, 3.04 for Sb and −2.27 for S. A line's dipole needn't follow from the mean Born charges, since their principal values run from 2.33 to 3.64 for Sb and from −3.38 to −1.21 for S."]}, "run_times": {"this_property": ["r²SCAN DFPT Γ-point phonons, permittivity and Born charges with their ground state (24 atoms, 32 k-points, further k-points of its own for the field's response): 91 s on 16 vCPUs (AMD EPYC)."]}}